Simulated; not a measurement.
{"formula": "Zr6O11", "space_group": "Pmm2", "property": "Bader charges", "method": {"name": "r²SCAN, with Bader's analysis of the density", "program": "our DFT code", "known_error": "In our tests on over 100 crystals, our DFT code's and VASP's mean charges of an element differed by 0.01 e in the median, and by about 0.3 e at most, in perchlorates, where our DFT code's match a calculation with all the electrons."}, "notes": ["Sites are numbered by element in the order of the structure's list, and are given only where an element's atoms differ by 0.05 e or more.", "A Bader charge is not an oxidation state: in a salt it's usually smaller, and in an alloy it also counts how the atoms share the space.", "Our own script averages the atoms' charges, and gives any maximum of the density on a bond between two like atoms of a non-metal or metalloid to those atoms."], "caution": "The crystal's structure or ground state is in some doubt; see the notes after the results.", "structure": {"cell": {"a": 3.587, "b": 3.604, "c": 15.612}, "sites": [["Zr", "1a", 0, 0, 0], ["Zr", "1a", 0, 0, 0.3313], ["Zr", "1a", 0, 0, 0.6645], ["Zr", "1d", 0.5, 0.5, 0.1665], ["Zr", "1d", 0.5, 0.5, 0.4969], ["Zr", "1d", 0.5, 0.5, 0.8319], ["O", "1b", 0, 0.5, 0.0655], ["O", "1b", 0, 0.5, 0.2337], ["O", "1b", 0, 0.5, 0.3972], ["O", "1b", 0, 0.5, 0.5641], ["O", "1b", 0, 0.5, 0.7311], ["O", "1b", 0, 0.5, 0.8984], ["O", "1c", 0.5, 0, 0.1046], ["O", "1c", 0.5, 0, 0.4311], ["O", "1c", 0.5, 0, 0.5989], ["O", "1c", 0.5, 0, 0.7669], ["O", "1c", 0.5, 0, 0.9351]], "relaxed_in": "r²SCAN", "starting_structure": "a calculated one from the Alexandria database"}, "values": {"mean_charges_e": {"Zr": 2.49, "O": -1.36}, "charges_of_unlike_sites_e": {"Zr1": 2.69, "Zr2": 1.74, "Zr3": 2.7, "Zr4": 2.42, "Zr5": 2.69, "Zr6": 2.7, "O1": -1.35, "O2": -1.44, "O3": -1.35, "O4": -1.35, "O5": -1.35, "O6": -1.35, "O7": -1.36, "O8": -1.35, "O9": -1.35, "O10": -1.35, "O11": -1.35}, "mean_basin_volumes_Å3": {"Zr": 11.4, "O": 12.1}}, "ground_state": {"method": "r²SCAN", "program": "our DFT code", "energy_above_hull_meV_per_atom": 82, "magnetic_order": "none"}, "notes_on_the_results": {"notes": ["The remaining notes are on the crystal's structure and ground state.", "Learned potentials relaxed some other structures of this formula and put them higher, and DFT didn't calculate them, so one may still be lower.", "At its size, the gap in r²SCAN is typically 20 to 40% too narrow, by our tests, and can be under half the real one."]}, "run_times": {"this_property": ["Our DFT code, r²SCAN single point with Bader charges (17 atoms, 180 k-points): 28 s on 4 vCPUs (AMD EPYC)."]}}